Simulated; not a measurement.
{"formula": "Ag2GeTeS2", "space_group": "Imm2", "property": "Seebeck coefficient against doping and temperature", "of": {"carriers": "holes"}, "method": {"name": "Boltzmann equation at a constant relaxation time, on r²SCAN's bands with spin–orbit coupling and without rVV10", "program": "The DFT code and BoltzTraP2 26.3.1", "known_error": "In our tests on 18 doped crystals with gaps under 1 eV in r²SCAN, it missed 76 measured coefficients by 24 μV/K in the median, and nine in ten by under 100."}, "notes": ["BoltzTraP2 interpolated the bands from 308 k-points that symmetry leaves distinct, and misses further points near the edges by about 2 meV.", "The undoped values hang on the gap, and the coefficient above all on the assumption that electrons and holes have the same relaxation time. At 300 K they hold only for a perfect crystal, since a real one's defects can outnumber so few carriers.", "Each mass is that of one parabolic band with as many holes and the same conductivity or Seebeck coefficient. Those are of the holes alone, and count the undoped crystal's own among them.", "While one sign of carrier conducts, the coefficient depends on how the relaxation time changes with energy, and not on its length. The second set of values has scattering in proportion to the density of states, which in doped crystals missed measurements by more, nearly always falling short, and sometimes had the wrong sign.", "The highest power factor is sought among the dopings of 10¹⁷ to 10²¹ per cm³ that give the coefficient the carriers' own sign, and leave the Fermi level within 0.5 eV of the gap.", "Doping only moves the Fermi level in the static crystal's bands, which is crude at 10²¹ per cm³. Phonon drag and polarons are left out, and whether the crystal can be so doped or so heated isn't calculated.", "The remaining notes are on the crystal's structure and ground state.", "r²SCAN+rVV10 puts Cu's and Ag's filled d levels too high, so such a compound's gap is typically 0.6 to 1.1 eV too narrow, and can close."], "caution": "Some of these results are doubtful; see the notes after them.", "values": {"net_doping_per_cm3": [1e+18, 1e+19, 1e+20, 1e+21], "seebeck_coefficient_microvolt_per_K": {"300 K": [455, 263, 110, 29], "600 K": [267, 365, 187, 64], "900 K": [-150, 172, 241, 102]}, "seebeck_coefficient_with_scattering_by_density_of_states_microvolt_per_K": {"300 K": [382, 190, 40, 1], "600 K": [-254, 250, 113, 7], "900 K": [-232, -155, 140, 25]}, "seebeck_coefficient_by_axis_microvolt_per_K": {"a": {"300 K": [450, 258, 104, 22], "600 K": [290, 356, 177, 54], "900 K": [-173, 154, 228, 89]}, "b": {"300 K": [427, 232, 59, 105], "600 K": [-314, 325, 217, 214], "900 K": [-318, -137, 381, 285]}, "c": {"300 K": [478, 286, 132, 37], "600 K": [300, 394, 214, 72], "900 K": [-12, 271, 264, 104]}}, "conductivity_over_relaxation_time_1e18_per_ohm_m_s": {"300 K": [0.074, 0.71, 5.2, 24], "600 K": [0.073, 0.48, 4.1, 23], "900 K": [0.52, 0.56, 3.3, 22]}, "conductivity_over_relaxation_time_by_axis_1e18_per_ohm_m_s": {"a": {"300 K": [0.17, 1.7, 12, 46], "600 K": [0.16, 1.1, 9.0, 44], "900 K": [1.1, 1.2, 6.9, 40]}, "b": {"300 K": [0.0035, 0.033, 0.18, 1.2], "600 K": [0.0091, 0.019, 0.14, 1.8], "900 K": [0.12, 0.066, 0.19, 2.7]}, "c": {"300 K": [0.043, 0.42, 3.6, 26], "600 K": [0.052, 0.35, 3.2, 24], "900 K": [0.33, 0.42, 2.8, 22]}}, "undoped_seebeck_coefficient_microvolt_per_K": {"300 K": -296, "600 K": -211, "900 K": -187}, "undoped_seebeck_coefficient_with_scattering_by_density_of_states_microvolt_per_K": {"300 K": -690, "600 K": -346, "900 K": -232}, "undoped_seebeck_coefficient_by_axis_microvolt_per_K": {"a": {"300 K": -158, "600 K": -191, "900 K": -211}, "b": {"300 K": -727, "600 K": -441, "900 K": -324}, "c": {"300 K": -420, "600 K": -169, "900 K": -53}}, "undoped_conductivity_over_relaxation_time_1e18_per_ohm_m_s": {"300 K": 0.00042, "600 K": 0.07, "900 K": 0.55}, "undoped_conductivity_over_relaxation_time_by_axis_1e18_per_ohm_m_s": {"a": {"300 K": 0.00077, "600 K": 0.14, "900 K": 1.2}, "b": {"300 K": 0.00015, "600 K": 0.021, "900 K": 0.13}, "c": {"300 K": 0.00033, "600 K": 0.05, "900 K": 0.34}}, "undoped_carriers_of_each_sign_per_cm3": {"300 K": 1500000000000000.0, "600 K": 3.9e+17, "900 K": 4.1e+18}, "fermi_level_below_the_valence_band_top_eV": {"300 K": [-0.07, -0.01, 0.07, 0.28], "600 K": [-0.21, -0.1, 0.03, 0.26], "900 K": [-0.27, -0.2, -0.02, 0.23]}, "conductivity_mass_in_electron_masses": {"300 K": [0.38, 0.4, 0.54, 1.2], "600 K": [0.59, 0.59, 0.68, 1.2], "900 K": [0.79, 0.79, 0.86, 1.3]}, "seebeck_mass_in_electron_masses": {"300 K": [0.74, 0.76, 0.87, 0.96], "600 K": [0.88, 0.88, 0.93, 1.1], "900 K": [0.98, 0.99, 1.0, 1.2]}, "highest_power_factor_over_relaxation_time_1e10_W_per_m_K2_s": {"300 K": 6.6, "600 K": 15, "900 K": 24}, "doping_at_that_power_factor_per_cm3": {"300 K": 5e+19, "600 K": 2e+20, "900 K": 4e+20}, "seebeck_coefficient_at_that_power_factor_microvolt_per_K": {"300 K": 145, "600 K": 158, "900 K": 153}, "gap_of_these_bands_eV": 0.42}, "structure": {"cell": {"a": 4.113, "b": 11.938, "c": 6.065}, "sites": [["Ag", "4d", 0, 0.3204, 0], ["Ge", "2a", 0, 0, 0.0779], ["Te", "2b", 0, 0.5, 0.3006], ["S", "4d", 0, 0.1577, 0.2643]], "relaxed_in": "r²SCAN+rVV10", "starting_structure": "a calculated one, made by putting other elements into a structure from the Materials Project or the Crystallography Open Database and relaxing it with the learned potential PET-OMat"}, "ground_state": {"method": "r²SCAN+rVV10", "program": "dft", "energy_above_hull_meV_per_atom": 37, "magnetic_order": "none"}, "notes_on_the_results": {"notes": ["The undoped crystal's own electrons and holes change the coefficient by 10 μV/K or more up to 10¹⁸ per cm³ at 600 K and up to 10¹⁹ at 900 K, and the second set's often at heavier doping and lower temperature too. Those values, of which some even have their sign reversed, hang on the gap, and on giving electrons and holes the same relaxation time. r²SCAN usually makes a gap too narrow. HSE06 gives these bands a gap of 0.97 eV.", "The bands have a gap of 0.42 eV, against a gap of 0.42 eV without spin–orbit coupling.", "Within 0.3 eV of their top, the valence bands have maxima at Γ (one valley).", "The values without an axis are for grains of all orientations side by side. It can conduct under 5% as well along b as it does at best, so the coefficient there is of little use, and a few carriers of the other sign can set it."]}, "run_times": {"this_property": ["r²SCAN single point, 2 runs (6 atoms): 9 s (64 k-points) and 15 s (240 k-points) on 4 vCPUs (AMD EPYC).", "r²SCAN single point with band energies, 2 runs (6 atoms, 144 k-points): 9 s (bands at 4 k-points) and 29 s (bands at 162 k-points) on 4 vCPUs (AMD EPYC).", "r²SCAN+SOC single point with band energies, 4 runs (6 atoms, 128 k-points): from 17 s (bands at 61 k-points) to 30 s (bands at 131 k-points) on 16 vCPUs (AMD EPYC), summing to 87 s.", "BoltzTraP2, band interpolation and Boltzmann transport (6 atoms, 8 bands, 308 irreducible k-points): 26 s on 4 vCPUs (AMD EPYC).", "BoltzTraP2, band interpolation and search for valleys (6 atoms, 8 bands, 308 irreducible k-points): 22 s on 4 vCPUs (AMD EPYC).", "Together these used 31 vCPU-minutes."]}}